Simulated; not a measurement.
{"formula": "BiCuO3", "space_group": "Pnma", "property": "Seebeck coefficient against doping and temperature", "of": {"carriers": "holes"}, "method": {"name": "Boltzmann equation at a constant relaxation time, on HSE06's bands with spin–orbit coupling, as our own script fitted them to its levels and r²SCAN's", "program": "The DFT code and BoltzTraP2 26.3.1", "known_error": "In our tests on 16 doped crystals with gaps under 1 eV in r²SCAN, it missed 66 measured coefficients by 20 μV/K in the median, and nine in ten by under 70."}, "notes": ["BoltzTraP2 interpolated the bands from 287 k-points that symmetry leaves distinct, and misses further points near the edges by about 2 meV.", "Each mass is that of one parabolic band with as many holes and the same conductivity or Seebeck coefficient.", "The values without an axis are for grains of all orientations side by side.", "While one sign of carrier conducts, the coefficient depends on how the relaxation time changes with energy, and not on its length. The second set of values has scattering in proportion to the density of states, which in doped crystals missed measurements by more, nearly always falling short, and sometimes had the wrong sign.", "Doping only moves the Fermi level in the static crystal's bands, which is crude at 10²¹ per cm³. Phonon drag and polarons are left out, and whether the crystal can be so doped or so heated isn't calculated.", "The remaining notes are on the crystal's structure and ground state.", "r²SCAN binds monovalent Cu in oxides too weakly against divalent Cu and the metal, by about 0.1 eV for each Cu atom in our test against measurement. So it makes Cu₂O unstable against CuO and Cu, though the real one is stable.", "r²SCAN puts Cu's and Ag's filled d levels too high, so such a compound's gap is typically 0.8 to 1.5 eV too narrow, and can close."], "caution": "Some of these results are doubtful; see the notes after them.", "values": {"net_doping_per_cm3": [1e+18, 1e+19, 1e+20, 1e+21], "seebeck_coefficient_microvolt_per_K": {"300 K": [699, 501, 302, 106], "600 K": [764, 566, 368, 172], "900 K": [797, 602, 404, 206]}, "seebeck_coefficient_with_scattering_by_density_of_states_microvolt_per_K": {"300 K": [709, 510, 310, 100], "600 K": [753, 554, 355, 151], "900 K": [772, 577, 378, 175]}, "seebeck_coefficient_by_axis_microvolt_per_K": {"a": {"300 K": [687, 489, 294, 141], "600 K": [785, 586, 389, 192], "900 K": [800, 612, 413, 208]}, "b": {"300 K": [702, 504, 304, 101], "600 K": [760, 562, 363, 167], "900 K": [798, 602, 404, 207]}, "c": {"300 K": [700, 502, 302, 98], "600 K": [760, 562, 363, 168], "900 K": [795, 599, 400, 202]}}, "conductivity_over_relaxation_time_1e18_per_ohm_m_s": {"300 K": [0.0091, 0.091, 0.92, 10], "600 K": [0.011, 0.11, 1.1, 12], "900 K": [0.012, 0.12, 1.2, 12]}, "conductivity_over_relaxation_time_by_axis_1e18_per_ohm_m_s": {"a": {"300 K": [0.0043, 0.043, 0.42, 4.7], "600 K": [0.0054, 0.054, 0.54, 6.5], "900 K": [0.0064, 0.063, 0.64, 7.1]}, "b": {"300 K": [0.012, 0.12, 1.2, 14], "600 K": [0.014, 0.14, 1.4, 15], "900 K": [0.015, 0.15, 1.5, 16]}, "c": {"300 K": [0.011, 0.11, 1.1, 12], "600 K": [0.012, 0.12, 1.2, 13], "900 K": [0.013, 0.13, 1.3, 14]}}, "undoped_seebeck_coefficient_microvolt_per_K": {"900 K": 2}, "undoped_seebeck_coefficient_with_scattering_by_density_of_states_microvolt_per_K": {"900 K": 115}, "undoped_seebeck_coefficient_by_axis_microvolt_per_K": {"a": {"900 K": -491}, "b": {"900 K": 176}, "c": {"900 K": 383}}, "undoped_conductivity_over_relaxation_time_1e18_per_ohm_m_s": {"900 K": 0.00097}, "undoped_conductivity_over_relaxation_time_by_axis_1e18_per_ohm_m_s": {"a": {"900 K": 0.001}, "b": {"900 K": 0.0011}, "c": {"900 K": 0.00081}}, "undoped_carriers_of_each_sign_per_cm3": {"900 K": 4.2e+16}, "fermi_level_below_the_valence_band_top_eV": {"300 K": [-0.16, -0.1, -0.03, 0.06], "600 K": [-0.35, -0.23, -0.1, 0.05], "900 K": [-0.55, -0.37, -0.19, 0.02]}, "conductivity_mass_in_electron_masses": {"300 K": [3.1, 3.1, 3.1, 2.7], "600 K": [2.7, 2.7, 2.7, 2.4], "900 K": [2.4, 2.4, 2.4, 2.3]}, "seebeck_mass_in_electron_masses": {"300 K": [4.9, 4.9, 4.8, 3.9], "600 K": [4.1, 4.1, 4.0, 3.7], "900 K": [3.6, 3.6, 3.6, 3.4]}, "highest_power_factor_over_relaxation_time_1e10_W_per_m_K2_s": {"300 K": 13, "600 K": 34, "900 K": 52}, "doping_at_that_power_factor_per_cm3": {"300 K": 5e+20, "600 K": 1e+21, "900 K": 1e+21}, "seebeck_coefficient_at_that_power_factor_microvolt_per_K": {"300 K": 162, "600 K": 172, "900 K": 206}, "gap_of_these_bands_eV": 1.58}, "structure": {"cell": {"a": 8.892, "b": 6.124, "c": 5.299}, "sites": [["Bi", "4c", 0.1832, 0.25, 0.5123], ["Cu", "4a", 0, 0, 0], ["O", "4c", 0.4266, 0.25, 0.6507], ["O", "8d", 0.1701, 0.4963, 0.8163]], "relaxed_in": "r²SCAN", "starting_structure": "a calculated one from the Alexandria database"}, "ground_state": {"method": "r²SCAN", "program": "dft", "energy_above_hull_meV_per_atom": 28, "magnetic_order": "none"}, "notes_on_the_results": {"notes": ["The bands are r²SCAN's, corrected by a fit to HSE06's own levels at 62 k-points. Near the edges the fit misses a point that is left out of it by about 26 meV, on average.", "The bands have a gap of 1.58 eV, against a gap of 0.81 eV in r²SCAN with spin–orbit coupling.", "Within 0.3 eV of their top, the valence bands have maxima at a point near k = (0.25, 0, 0.1) (one valley) and at Γ (one valley, 0.27 eV lower). Here k is in the reciprocal axes of the conventional cell. Near the valence band's top the fit misses one of HSE06's own levels by 104 meV, so a valley there may be only the fit's, and the holes' masses and coefficients may be well off. Valleys with a barrier of under 15 meV between them count as one.", "The undoped values hang on the gap, and the coefficient above all on the assumption that electrons and holes have the same relaxation time. At 900 K they hold only for a perfect crystal, since a real one's defects can outnumber so few carriers. At 300 and 600 K the gap is too wide for the sums to give them.", "The highest power factor is sought among the dopings of 10¹⁷ to 10²¹ per cm³ that give the coefficient the carriers' own sign, and leave the Fermi level within 0.5 eV of the gap. At 600 and 900 K it is still rising at one of those limits.", "The remaining notes are on the crystal's structure and ground state.", "The crystal's relaxation moved far from the starting structure."]}, "run_times": {"this_property": ["r²SCAN+SOC single point with band energies, 10 runs (20 atoms, 72 k-points): from 21 s (bands at 8 k-points) to 46 s (bands at 55 k-points) on 16 vCPUs (AMD EPYC), summing to 5.6 min.", "Gaussian-process model of a hybrid's correction to the bands, 5 runs: 1 to 3 s each on 4 vCPUs (Intel Xeon), summing to 11 s.", "HSE06+SOC single point with band energies, 9 runs (20 atoms, 18 k-points, bands at 6 k-points, light settings): 66 to 90 s each on 32 vCPUs (AMD EPYC), summing to 11 min.", "BoltzTraP2, band interpolation and Boltzmann transport (20 atoms, 10 bands, 287 irreducible k-points): 8 s on 4 vCPUs (Intel Xeon).", "BoltzTraP2, band interpolation and search for valleys (20 atoms, 10 bands, 287 irreducible k-points): 7 s on 4 vCPUs (Intel Xeon).", "Together these used 7.6 vCPU-hours."]}}